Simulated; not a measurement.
{"formula": "YInTe3", "space_group": "Ama2", "property": "infrared spectrum", "method": {"name": "r²SCAN+rVV10, from the harmonic vibrations at Γ and the Born charges, with the response to a field in r²SCAN", "program": "dft", "known_error": "In our tests of r²SCAN on 200 measured infrared and Raman lines of 41 crystals, half of the frequencies were within 1.6% and nine in ten within 7%, soft ones worst, but no intensity was compared with a measurement."}, "notes": ["By symmetry, the optical modes are 5A2, seen in Raman spectra alone; and 9A1 + 4B1 + 9B2, seen in both Raman and infrared spectra.", "Only a few kinds of bond are examined in naming a mode's motion, so it may also stretch others.", "The lines are at their harmonic, transverse frequencies. Stability away from Γ wasn't calculated. Intensities are areas, averaged over directions and for a mole of the formula as it's written. A relative one has the largest as 100, and is null where symmetry forbids the line. Brackets give the direction of the field that is absorbed. Only the main shares of the kinetic energy are given.", "The values leave out spin–orbit coupling.", "The remaining notes are on the crystal's structure and ground state.", "Without spin–orbit coupling, a narrow gap in r²SCAN+rVV10 of a compound of Sb, Te, Hg or Tl can be too wide as well as too narrow.", "With spin–orbit coupling a gap in r²SCAN+rVV10 is usually too narrow, so it needn't be nearer the real one than the gap without."], "caution": "Some of these results are doubtful; see the notes after them.", "values": {"infrared_active_lines": 22, "strongest_line_cm-1": 137, "its_intensity_km_per_mol": 283, "total_intensity_km_per_mol": 986, "highest_polar_longitudinal_frequency_cm-1": 201, "lines": [{"frequency_cm-1": 27, "symmetry": "A2", "relative_intensity": null, "raman_active": true, "kinetic_energy": "Te 67%, Y 22%"}, {"frequency_cm-1": 31, "symmetry": "B2 (∥ b)", "relative_intensity": 0, "raman_active": true, "kinetic_energy": "Te 66%, In 29%"}, {"frequency_cm-1": 39, "symmetry": "A1 (∥ c)", "relative_intensity": 0, "raman_active": true, "kinetic_energy": "Te 56%, In 43%"}, {"frequency_cm-1": 42, "symmetry": "B1 (∥ a)", "relative_intensity": 0, "raman_active": true, "kinetic_energy": "Te 57%, In 31%"}, {"frequency_cm-1": 43, "symmetry": "A2", "relative_intensity": null, "raman_active": true, "kinetic_energy": "Te 50%, In 43%"}, {"frequency_cm-1": 45, "symmetry": "B2 (∥ b)", "relative_intensity": 0, "raman_active": true, "kinetic_energy": "Te 58%, In 25%, Y 17%"}, {"frequency_cm-1": 50, "symmetry": "A1 (∥ c)", "relative_intensity": 0, "raman_active": true, "kinetic_energy": "Te 83%"}, {"frequency_cm-1": 71, "symmetry": "B2 (∥ b)", "relative_intensity": 2, "raman_active": true, "kinetic_energy": "Te 89%"}, {"frequency_cm-1": 74, "symmetry": "A1 (∥ c)", "relative_intensity": 0, "raman_active": true, "kinetic_energy": "Te 62%, Y 30%"}, {"frequency_cm-1": 84, "symmetry": "B1 (∥ a)", "relative_intensity": 3, "raman_active": true, "kinetic_energy": "Te 98%"}, {"frequency_cm-1": 85, "symmetry": "A2", "relative_intensity": null, "raman_active": true, "kinetic_energy": "Te 99%"}, {"frequency_cm-1": 101, "symmetry": "A1 (∥ c)", "relative_intensity": 6, "raman_active": true, "kinetic_energy": "Te 83%"}, {"frequency_cm-1": 111, "symmetry": "A1 (∥ c)", "relative_intensity": 20, "raman_active": true, "kinetic_energy": "Te 79%, Y 15%"}, {"frequency_cm-1": 115, "symmetry": "B2 (∥ b)", "relative_intensity": 2, "raman_active": true, "kinetic_energy": "Te 84%"}, {"frequency_cm-1": 126, "symmetry": "B2 (∥ b)", "relative_intensity": 0, "raman_active": true, "kinetic_energy": "Te 89%"}, {"frequency_cm-1": 137, "symmetry": "B1 (∥ a)", "relative_intensity": 100, "raman_active": true, "kinetic_energy": "Y 70%, Te 29%"}, {"frequency_cm-1": 137, "symmetry": "A2", "relative_intensity": null, "raman_active": true, "kinetic_energy": "Y 70%, Te 30%"}, {"frequency_cm-1": 142, "symmetry": "B2 (∥ b)", "relative_intensity": 0, "raman_active": true, "kinetic_energy": "In 37%, Te 34%, Y 29%", "motion": "stretches In–Te"}, {"frequency_cm-1": 148, "symmetry": "A1 (∥ c)", "relative_intensity": 41, "raman_active": true, "kinetic_energy": "Te 52%, In 24%, Y 24%"}, {"frequency_cm-1": 149, "symmetry": "B1 (∥ a)", "relative_intensity": 36, "raman_active": true, "kinetic_energy": "Te 51%, In 49%", "motion": "stretches In–Te"}, {"frequency_cm-1": 153, "symmetry": "A2", "relative_intensity": null, "raman_active": true, "kinetic_energy": "Te 54%, In 46%", "motion": "stretches In–Te"}, {"frequency_cm-1": 157, "symmetry": "B2 (∥ b)", "relative_intensity": 4, "raman_active": true, "kinetic_energy": "Y 48%, Te 43%"}, {"frequency_cm-1": 158, "symmetry": "A1 (∥ c)", "relative_intensity": 64, "raman_active": true, "kinetic_energy": "Te 52%, Y 33%"}, {"frequency_cm-1": 183, "symmetry": "B2 (∥ b)", "relative_intensity": 34, "raman_active": true, "kinetic_energy": "Te 38%, Y 38%, In 24%", "motion": "stretches In–Te"}, {"frequency_cm-1": 186, "symmetry": "A1 (∥ c)", "relative_intensity": 20, "raman_active": true, "kinetic_energy": "In 49%, Te 42%", "motion": "stretches In–Te"}, {"frequency_cm-1": 187, "symmetry": "A1 (∥ c)", "relative_intensity": 2, "raman_active": true, "kinetic_energy": "Y 51%, Te 26%, In 23%"}, {"frequency_cm-1": 189, "symmetry": "B2 (∥ b)", "relative_intensity": 14, "raman_active": true, "kinetic_energy": "In 43%, Te 33%, Y 24%", "motion": "stretches In–Te"}]}, "structure": {"cell": {"a": 4.418, "b": 23.582, "c": 7.241}, "sites": [["Y", "4b", 0.25, 0.1684, 0], ["In", "4b", 0.25, 0.3759, 0.0702], ["Te", "4b", 0.25, 0.0679, 0.7297], ["Te", "4b", 0.25, 0.2709, 0.2661], ["Te", "4b", 0.25, 0.3966, 0.6966]], "relaxed_in": "r²SCAN+rVV10", "starting_structure": "a calculated one from the Alexandria database"}, "ground_state": {"method": "r²SCAN+rVV10", "program": "dft", "energy_above_hull_meV_per_atom": 41, "magnetic_order": "none"}, "notes_on_the_results": {"notes": ["The Born charges, as means over directions and each element's atoms, are 3.62 for Y, 2.59 for In and −2.07 for Te. A line's dipole needn't follow from the mean Born charges, since their principal values run from 2.43 to 4.26 for Y, from 1.61 to 3.22 for In and from −3.09 to −0.71 for Te.", "In this method a strain lowers the structure's energy, so it is mechanically unstable, and these values are for it undistorted."]}, "run_times": {"this_property": ["r²SCAN+rVV10 finite-difference Γ-point phonons with their ground state (10 atoms, 60 k-points): 3.9 min on 16 vCPUs (Intel Xeon).", "r²SCAN DFPT permittivity and Born charges with their ground state (10 atoms, 60 k-points, further k-points of its own for the field's response): 7.8 min on 4 vCPUs (Intel Xeon Platinum 8488C).", "Together these used 93 vCPU-minutes."]}}